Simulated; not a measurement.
{"material": "amorphous Ta₅₁Si₁₉Al₁₅Ti₁₅ oxide", "family": "optical oxide films and glasses", "design": {"base": "Ta", "second": "Al", "second_percent": 15, "third": "Ti", "third_percent": 15, "fourth": "Si", "fourth_percent": 19}, "nominal_atomic_percent": {"Al": 4.72, "O": 68.55, "Si": 5.97, "Ta": 16.04, "Ti": 4.72}, "method": "The learned potential PET-MAD-S 1.6 cooled 6 melts of about 100 atoms (starting temperature 3900 to 4300 K) at 87 to 94 K/ps, with its pressure corrected to DFT's, to 45% of their starting temperature, and then to 300 K in a few ps. r²SCAN+rVV10 then relaxed each glass's atoms and volume at 0 K. Springs kept the hot anions from pairing. So fast a quench leaves more disorder than a real glass has, and the composition may really crystallise or unmix. VASP then calculated the cells in r²SCAN+rVV10 at one k-point, without spin. A learned potential proposes how the ions follow a strain or a field, and directions in which it slides are pinned. That can leave one cell's modulus a fifth too high. The moduli are Voigt's averages, an upper bound. Neighbours are counted within 1.32 times the cation's usual distance to its three nearest anions, and their means are over the cations. The mean bond length averages each kind of bond's median. The formation energy is from the elements' crystals and molecules, with no correction. The electrons' responses are plain r²SCAN's. The spectrum is of independent electrons on a finer mesh, with the empty bands raised by HSE06's shift. Tauc's line is fitted where α is 30,000 to 200,000 per cm, and no gap is given where it ends well below the cells' lowest transitions. The index is at 633 nm, from ε∞ in a finite field, with that spectrum's dispersion.", "check_against_measurements": {"summary": "Against measurements on dense films and bulk glasses of oxides and oxynitrides, this method's mean error, and its root-mean-square error in a change, were: density 1% low and 5% (45 cases); Young's modulus 18% low and 21% (29 cases); index 1% high and 3% (34 cases); dielectric constant κ 3% low and 37% (76 cases); Tauc gap 13% low and 23% (31 cases, and 1 with no value). Over amorphous materials of all sorts, they were 1% high and 2% for 50 bond lengths, and 1% high and 13% for 53 coordination numbers. No formation energy or thermal conductivity was compared.", "properties": {"density": {"bar": "met", "least_change_taken_as_resolved": "12%"}, "Young's modulus": {"bar": "missed, with an error in a change of 21% (23% among films), against a bar of 11% and 64% for predicting no change", "least_change_taken_as_resolved": "26%"}, "refractive index": {"bar": "missed, with an error in a change of 4.1% among films, against a bar of 3.5% and 19% for predicting no change", "least_change_taken_as_resolved": "7%"}, "dielectric constant κ": {"bar": "missed, with an error in a change of 37% (45% among films), against a bar of 15% and 90% for predicting no change", "least_change_taken_as_resolved": "57%"}, "Tauc gap": {"bar": "missed, with an error in a change of 23%, against a bar of 9% and 39% for predicting no change", "least_change_taken_as_resolved": "26%"}, "mean bond length": {"bar": "missed, with an error in a change of 2.7% among films, against a bar of 2% and 22% for predicting no change", "least_change_taken_as_resolved": "4%"}, "mean coordination number": {"bar": "missed, with an error in a change of 13% (15% among films), against a bar of 10% and 69% for predicting no change", "least_change_taken_as_resolved": "17%"}}}, "density_g_per_cm3": {"mean": 5.594, "standard_error": 0.102, "cells": 6}, "youngs_modulus_gpa": {"mean": 90.186, "standard_error": 5.581, "cells": 6}, "refractive_index": {"mean": 1.931, "standard_error": 0.02, "cells": 4}, "static_dielectric_constant": {"mean": 12.368, "standard_error": 0.788, "cells": 4}, "tauc_gap_ev": {"mean": 4.535, "standard_error": 0.113, "cells": 4}, "mean_coordination": {"mean": 5.059, "standard_error": 0.059, "cells": 6}, "mean_bond_length_angstrom": {"mean": 1.876, "standard_error": 0.005, "cells": 6}, "formation_energy_ev_per_atom": {"mean": -3.059, "standard_error": 0.004, "cells": 6}, "neighbours": {"Al": {"O": {"number": 4.321, "median_distance_angstrom": 1.775}}, "O": {"Al": {"number": 0.295, "median_distance_angstrom": 1.775}, "Si": {"number": 0.356, "median_distance_angstrom": 1.627}, "Ta": {"number": 1.32, "median_distance_angstrom": 1.956}, "Ti": {"number": 0.349, "median_distance_angstrom": 1.91}}, "Si": {"O": {"number": 4.056, "median_distance_angstrom": 1.627}}, "Ta": {"O": {"number": 5.635, "median_distance_angstrom": 1.956}}, "Ti": {"O": {"number": 5.107, "median_distance_angstrom": 1.91}}}, "spectrum": {"note": "Near and below the gap it includes the defect states that so fast a quench leaves.", "photon_energy_ev": [3.5, 4.0, 4.5, 5.0, 5.5, 6.0, 6.5, 7.0, 7.5], "epsilon_2": [0.0, 0.0, 0.005, 0.346, 1.313, 2.707, 3.515, 3.937, 4.059]}, "notes_on_the_results": {"remarks": ["HSE06's highest filled and lowest empty levels at Γ, which may be a defect's, lie 4.58, 4.68, 4.59, 4.47 eV apart in the cells. It puts the six levels on each side of the gap 1.20 eV further apart, on average, than r²SCAN does.", "Tauc's line is fitted to the cells' mean r²SCAN spectrum of independent electrons, raised by that much, where α is 30,000 to 200,000 cm⁻¹. α first reaches 10,000 cm⁻¹ at 4.75 eV and 100,000 cm⁻¹ at 5.30 eV.", "The cells' own indices are 1.987, 1.909, 1.903, 1.922, and those cells' mean density is 5.467 g/cm³."]}, "run_times": ["melt and quench on the learned potential PET-MAD-S 1.6, 6 runs (98 to 102 atoms): 7,458 to 9,304 s each on 4 vCPUs (AMD EPYC).", "r²SCAN+rVV10 relaxation in VASP, 6 runs (98 to 102 atoms): 329 to 2,568 s each on 16 vCPUs (AMD EPYC, Intel Xeon).", "r²SCAN response to a field in VASP, 4 runs (99 to 101 atoms): 1,607 to 2,361 s each on 16 vCPUs (AMD EPYC).", "r²SCAN+rVV10 force constants in VASP, 4 runs (99 to 101 atoms): 674 to 778 s each on 16 vCPUs (AMD EPYC, Intel Xeon).", "r²SCAN+rVV10 elastic constants in VASP, 6 runs (98 to 102 atoms): 933 to 1,051 s each on 16 vCPUs (Intel Xeon).", "HSE06 levels in VASP, 4 runs (99 to 101 atoms): 206 to 267 s each on 16 vCPUs (AMD EPYC, Intel Xeon).", "r²SCAN optical spectrum in VASP, 4 runs (99 to 101 atoms): 534 to 780 s each on 16 vCPUs (AMD EPYC, Intel Xeon).", "r²SCAN response to a field in VASP (again, by damped steps, as the Born charges had missed their sum rule) (99 atoms): 1,825 s on 16 vCPUs (Intel Xeon)."]}